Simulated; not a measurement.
{"formula": "Ce2CoNi2", "space_group": "C2/m", "property": "magnetic ground state among collinear orders", "method": {"name": "r²SCAN", "program": "dft", "known_error": "On metals of V to Ni other than oxides and halides in our tests, it told rightly whether a magnet has a net moment or is an antiferromagnet in 82 of 96, made strong magnets' net moments 14% too large on average, and gave moments to 13 of 22 that have no magnetic order. Its competing phases and elements may have used any of our builds. Put on one zero, their energies agreed within 0.13 meV per atom in nine of ten, but about one magnetic run in fifty ended in another state."}, "notes": ["The moments are spins alone, and a site's is that within a sphere whose radius is about 0.4 of its atom's shortest bond.", "Moments that are too large can reverse the polarisation's sign, as they do in iron.", "r²SCAN leaves the 4f electron of trivalent Ce at the Fermi level, which can make an insulator a metal. A partly filled 4f shell has several states in r²SCAN, and a calculation can end in one that is up to 0.1 eV per atom above the lowest. r²SCAN puts the magnetic metals Cr, Fe and Co too low in energy beside many of their compounds, so one that has been made can seem unstable, most of all where that element is among its competing phases.", "In our tests r²SCAN made most magnetic metals' net moments too large, a few by over half. A weak moment can be several times too large, and even a large one may not be real."], "caution": "Some of these results are doubtful; see the notes after them.", "values": {"magnetic_order": "ferrimagnetic", "kind_of_order_is_decided_in_this_method": false, "net_moment_μB_per_formula_unit": 0.11, "magnetisation_T": 0.015, "site_moments_μB": {"Ce": -0.23, "Co": 0.59, "Ni": 0.14}, "spin_polarisation_at_fermi_level_percent": -24, "list_of_orders": [{"order": "spins opposed in none of the Co–Co pairs at 4.51 Å, none at 4.76 Å and all at 4.82 Å", "energy_meV_per_magnetic_atom": -0.3}, {"order": "parallel spins on Co", "energy_meV_per_magnetic_atom": 0}, {"order": "spins opposed in none of the Co–Co pairs at 4.51 Å, none at 4.76 Å and half at 4.82 Å", "energy_meV_per_magnetic_atom": 2.1}, {"order": "spins opposed in none of the Co–Co pairs at 4.51 Å, all at 4.76 Å and none at 4.82 Å", "energy_meV_per_magnetic_atom": 9.5}]}, "structure": {"cell": {"a": 8.382, "b": 4.512, "c": 4.821, "beta": 109.1}, "sites": [["Ce", "4i", 0.1779, 0, 0.699], ["Co", "2a", 0, 0, 0], ["Ni", "4i", 0.4708, 0, 0.7426]], "relaxed_in": "r²SCAN", "starting_structure": "a calculated one from the Alexandria database"}, "ground_state": {"method": "r²SCAN", "program": "dft", "energy_above_hull_meV_per_atom": 63}, "notes_on_the_results": {"notes": ["By their coarse meshes of k-points, the list's energies can be several meV off.", "The polarisation is averaged over about 0.1 eV, and is negative since it favours the minority spin.", "The magnetic order is undecided, since the lowest states are too close to rank with confidence. The values are for one of them. The sites' moments are largely cancelled by an opposed spin that is spread over the other atoms and between them.", "This is the lowest state found from nine collinear starts. The list's distances and energies, per Co, are from rougher runs with fewer k-points, on the structure relaxed from parallel spins. With the two compared states relaxed and with the full k-points, the best other state lies within 0.1 meV per Co of it. The list leaves out further states, from +11.1 up."]}}